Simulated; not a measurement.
{"formula": "CsBiCdCl6", "space_group": "P312", "property": "orbital make-up of the electronic states", "method": {"name": "r²SCAN+rVV10, with Löwdin's projections of the states", "program": "our DFT code", "known_error": "In our tests on 61 crystals, our DFT code and VASP agreed within 0.05 eV on a centre and 1 point on a share nine times in ten, but another choice of orbitals often changes a share by 10 to 60% of itself, and typically moves a centre by 0.1 eV, or by 0.3 for an early metal's d and 0.7 for a metal's p."}, "notes": ["Our DFT code projects the states on free atoms' orbitals, made orthogonal by Löwdin's method, and our own script averages over energy, so counts and shares are approximate.", "A shell's centre is the mean energy of the middle 80% of its filled states, over all its element's atoms, and its marks are the means around their 10% and 90% points. Its count includes its share of the bonds, so a formally empty shell has one too.", "In our tests against measurement (in arXiv:1505.05245 and arXiv:2007.11150), r²SCAN put the d states of Zn and Cd 1.6 to 3.2 eV too high.", "Energies are from the valence-band top, and states are counted down to −17 eV. A shell may have gaps between its marks, so its centre is a mean and needn't be a level. Weight in a distant band can pull a mark far out, and the centre too.", "The shares of the highest filled and the lowest empty state are means over any states that are degenerate with them. Those within 0.3 eV can differ, since a flatter band nearby can outweigh that state.", "The rest of the states lies in shells that aren't named, such as most elements' outer s, or in no orbital, as between the atoms. Most metals' empty p shells aren't projected on, so their neighbours' counts and shares take in part of that weight.", "The empty d shell of Cs isn't projected on, so the other atoms' shares take in part of that weight.", "These states are calculated without spin–orbit coupling, which would split Bi 6p and Cs 5p.", "The remaining notes are on the crystal's structure and ground state.", "Without spin–orbit coupling, the gap in r²SCAN+rVV10 of a compound of Pb, Bi or Po can be far wider than the real one, as it is in PbTe and Bi₂Te₃.", "With spin–orbit coupling a gap in r²SCAN+rVV10 is usually too narrow, so it needn't be nearer the real one than the gap without."], "values": {"filled_shells": {"Cs 5p": {"electrons_per_atom": 6.0, "centre_eV": -6.08, "lower_mark_eV": -6.1, "upper_mark_eV": -5.8}, "Bi 6s": {"electrons_per_atom": 2.0, "centre_eV": -8.58, "lower_mark_eV": -12.6, "upper_mark_eV": -1.0}, "Bi 6p": {"electrons_per_atom": 1.8, "centre_eV": null, "lower_mark_eV": null, "upper_mark_eV": -2.6}, "Cd 4d": {"electrons_per_atom": 10.0, "centre_eV": -6.62, "lower_mark_eV": -6.7, "upper_mark_eV": -6.1}, "Cl 3p": {"electrons_per_atom": 5.6, "centre_eV": -1.49, "lower_mark_eV": -3.2, "upper_mark_eV": -0.5}}, "shares_within_0.3_eV_of_the_valence_band_top_percent": {"Cl 3p": 84, "Bi 6s": 15, "the rest": 1}, "shares_within_0.3_eV_of_the_conduction_band_bottom_percent": {"Bi 6p": 62, "Cl 3p": 23, "the rest": 15}, "shares_of_the_highest_filled_state_percent": {"Cl 3p": 84, "Bi 6s": 15, "the rest": 1}, "shares_of_the_lowest_empty_state_percent": {"Bi 6p": 59, "Cl 3p": 19, "the rest": 22}}, "structure": {"cell": {"a": 6.95, "c": 7.555}, "sites": [["Cs", "1a", 0, 0, 0], ["Bi", "1d", "1/3", "2/3", 0.5], ["Cd", "1f", "2/3", "1/3", 0.5], ["Cl", "6l", 0.3797, 0.0094, 0.7046]], "relaxed_in": "r²SCAN+rVV10", "starting_structure": "a calculated one from the Alexandria database"}, "ground_state": {"method": "r²SCAN+rVV10", "program": "our DFT code", "energy_above_hull_meV_per_atom": 36, "magnetic_order": "none"}, "notes_on_the_results": {"notes": ["Part of Bi 6p lies far down, among the s bands, which pull its lower mark down to −13.9 eV, and can pull its centre too, which comes out at −4.41 eV, so neither is given as a value.", "The highest energy at which Cs 5p holds most of the states is −6.02 eV, and the next band begins 2.50 eV above that."]}, "run_times": {"this_property": ["Our DFT code, r²SCAN+rVV10 single point with density of states (9 atoms, 4×4×4 k-mesh, 648-point k-mesh for the density of states): 28 s on 16 vCPUs (Intel Xeon)."]}}